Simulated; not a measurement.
{"material": "amorphous SiO₂/largely crystalline HfO₂ with an oxide layer of 75% Nb and 25% Ga", "family": "dipole layers between amorphous silica and largely crystalline hafnia", "design": {"dopant": "Ga", "codopant": "Nb", "share": 75}, "added_cations_1e14_per_cm2": {"Ga": 1.81, "Nb": 5.44}, "method": "Learned potentials made this structure. NEP89 quenched the two films, and PET-MAD relaxed them, and then, with every mass set to 25 u, melted the middle of the stack at 5000 K, held it at 3200 K for 4.5 ps, cooled it to 1400 K in 9 ps and then to 100 K, and relaxed it. r²SCAN at 500 eV (PAW, Γ point, dipole correction) then relaxed it for up to 12 steps, towards 0.12 eV/Å. Atoms tagged 0 stayed where the potentials put them, and those tagged 2 moved as one body. The undoped stacks' and crystalline oxides' values were calculated beforehand in the DFT code, with the same PAW files. A threshold shift is the vacuum step of a blank, which is the same stack with a layer of HfO₂, less this stack's.", "check_against_measurements": "This method missed its check: for six elements, differences between mean shifts were 0.32 V off, where 0.25 was allowed and predicting no change gives 0.44. That supports a large change's direction, and not its size. The other quantities are unchecked. No measured shift was compared for Ga. No measured shift was compared for Nb.", "limits": "There is no silicon channel, gate metal or fixed charge, and the layer was put at the interface by hand. The potentials have no explicit long-range electrostatics. PET-MAD's energies favour large dipoles more than r²SCAN's do, so it probably exaggerates differences between layers. The slab's free faces can set its gap. The melt's height is fixed by an assumed volume for each oxide, which the added thickness mostly repeats.", "note": "This is one small glass. Its step scatters from glass to glass by 0.6 to 1.2 V, depending on the layer, so only the mean of many is a prediction. A state's shares are as the DFT code divides it among the atoms, and another division would give other shares.", "zero_of_the_shifts": "The blank only adds HfO₂ to HfO₂, which should shift nothing, yet its vacuum step lies 0.26 ± 0.05 V from that of the stack with no layer, for an unknown cause. So the zero of these shifts is unsure by about that much, and those from the blank were mostly more negative than the measured ones. This layer's mean shift is negative from the blank and positive from the stack with no layer, so the calculation doesn't show which way it moves a threshold.", "threshold_shift_of_all_cells_V": {"mean": -0.053, "standard_error": 0.064, "cells": 125, "mean_from_the_stack_with_no_layer": 0.201}, "r2SCAN": {"vacuum_step_hafnia_less_silica_eV": -1.241, "slab_gap_eV": 3.353, "highest_filled_state_shares": {"O": 0.96, "Si": 0.03, "Hf": 0.01, "Nb": 0.01, "Ga": 0.0}, "lowest_empty_state_shares": {"O": 0.32, "Si": 0.0, "Hf": 0.05, "Nb": 0.62, "Ga": 0.01}, "threshold_shift_V": -0.049, "largest_force_left_eV_per_angstrom": 0.105, "dopants": {"Ga": {"effective_coordination_number": 3.99, "oxygen_bond_angstrom": 1.872, "share_of_its_oxygens_on_Si": 0.0, "share_of_its_oxygens_on_Hf": 0.57}, "Nb": {"effective_coordination_number": 4.52, "oxygen_bond_angstrom": 1.912, "share_of_its_oxygens_on_Si": 0.21, "share_of_its_oxygens_on_Hf": 0.68}}, "Si_O_Si_bridges": 45, "oxygens_on_one_Si": 6, "O_O_bonds": 0}, "structure_from_the_learned_potentials": {"cell_angstrom": [10.5, 10.5, 30.0], "elements": "O O O Si O Si Si Si Si O O O Si O O Si O O Si O Si O O Si O Si O Si O Si O O O O O Si O O Si O Si O O O O O O Si O O O O O O O Si O Si Si Si Si O Si O O O O O Si O O O O Hf O Hf Hf O O O O O O O O O Hf Hf O O O Hf O Hf O O O O Hf O Hf O O O Hf O Hf Hf O O O O Hf Hf Hf O Hf Hf O Hf O O O Hf Hf Hf O O O Hf O Hf O O O O O O O O Hf O O O O O O Nb O O O Nb Nb O O O O O O O O Nb Ga O O Nb O O Nb Ga", "tags": "10100111100101111100001100001000111111010101001000010001111010110101010022122122122221112121112222212211211121221221111211112212122111212111122211111111111111111111111111", "positions_angstrom": [[1.806, 4.619, 10.836], [8.64, 5.703, 7.761], [2.265, 9.837, 9.373], [5.654, 4.928, 6.952], [6.681, 10.021, 9.061], [6.016, 0.982, 9.376], [0.387, 3.942, 11.318], [2.168, 7.554, 12.347], [1.224, 4.607, 9.297], [6.353, 4.644, 8.398], [8.553, 8.902, 7.643], [0.485, 2.606, 12.17], [1.719, 0.686, 8.742], [8.298, 1.084, 12.185], [7.853, 6.313, 12.267], [9.276, 10.346, 11.756], [4.787, 0.662, 10.398], [0.37, 0.127, 11.947], [2.967, 1.622, 6.173], [2.766, 3.223, 5.862], [8.082, 9.222, 9.14], [2.188, 3.916, 8.231], [7.835, 7.752, 9.894], [1.333, 1.378, 11.55], [8.873, 7.211, 5.614], [7.969, 4.474, 8.608], [9.904, 9.843, 5.602], [2.728, 4.519, 6.816], [7.606, 3.603, 12.433], [0.227, 0.651, 6.143], [0.451, 7.987, 6.984], [4.494, 1.259, 5.68], [6.36, 4.821, 16.407], [9.082, 9.994, 10.164], [8.062, 5.027, 10.127], [2.786, 8.35, 9.6], [1.255, 1.608, 9.946], [5.779, 6.313, 10.769], [8.563, 2.838, 6.22], [2.889, 1.564, 11.859], [8.208, 5.837, 6.191], [6.973, 2.053, 10.195], [2.876, 1.287, 7.767], [5.658, 1.897, 12.457], [8.455, 3.114, 7.834], [5.592, 3.574, 6.086], [2.621, 1.591, 17.111], [9.53, 8.482, 6.43], [0.432, 0.506, 7.759], [6.58, 5.996, 6.143], [1.726, 0.815, 5.481], [1.822, 7.749, 10.767], [4.114, 5.325, 7.077], [0.811, 6.047, 8.77], [7.326, 1.817, 5.805], [7.394, 6.41, 10.681], [4.19, 10.362, 13.152], [4.393, 0.939, 11.996], [4.904, 7.498, 11.445], [1.43, 6.865, 7.518], [7.131, 2.17, 11.831], [1.761, 5.754, 6.367], [8.466, 4.9, 12.84], [10.348, 3.829, 9.755], [8.563, 4.352, 5.535], [3.701, 6.979, 12.392], [5.712, 1.647, 7.919], [4.284, 8.341, 10.204], [5.797, 2.002, 6.348], [8.82, 9.135, 12.754], [2.737, 7.598, 8.148], [9.898, 2.016, 5.839], [8.21, 3.069, 22.706], [9.683, 10.068, 24.09], [5.872, 1.6, 16.512], [9.685, 3.068, 24.09], [1.846, 8.318, 22.987], [1.191, 8.313, 20.812], [0.479, 4.816, 24.458], [2.959, 6.568, 22.702], [6.848, 8.426, 20.729], [5.68, 6.57, 22.509], [8.538, 1.32, 24.519], [3.287, 4.818, 24.517], [8.208, 6.571, 22.706], [3.817, 6.258, 18.787], [5.546, 3.03, 20.401], [10.326, 9.887, 17.198], [0.478, 8.319, 24.461], [5.95, 8.374, 12.345], [5.679, 10.068, 22.509], [5.406, 10.099, 20.294], [6.69, 6.415, 18.955], [0.348, 6.5, 20.413], [0.433, 3.068, 22.502], [5.727, 1.318, 24.465], [2.961, 3.068, 22.702], [8.539, 8.32, 24.519], [4.433, 3.067, 24.092], [1.108, 9.78, 15.681], [7.096, 1.32, 22.994], [3.286, 1.319, 24.516], [0.578, 6.566, 15.736], [4.246, 1.4, 20.389], [7.098, 4.819, 22.992], [9.612, 1.386, 20.565], [5.263, 6.716, 20.35], [0.342, 10.163, 20.466], [0.43, 10.067, 22.503], [6.732, 9.799, 14.922], [0.431, 6.569, 22.504], [8.54, 4.821, 24.518], [7.827, 8.302, 18.782], [7.094, 8.32, 22.996], [1.848, 4.817, 22.987], [3.896, 3.739, 16.04], [2.135, 2.962, 15.599], [8.192, 4.937, 19.352], [9.129, 8.378, 17.177], [4.43, 10.068, 24.093], [1.647, 1.248, 20.796], [4.281, 4.774, 20.747], [9.672, 4.789, 20.764], [5.673, 10.016, 16.747], [1.847, 1.319, 22.986], [9.684, 6.569, 24.09], [1.115, 5.763, 18.639], [5.728, 4.818, 24.463], [2.19, 1.371, 14.418], [4.431, 6.567, 24.093], [5.682, 3.068, 22.508], [8.266, 1.394, 19.019], [8.702, 5.606, 17.4], [6.836, 1.357, 20.787], [3.286, 8.318, 24.515], [1.337, 10.33, 18.661], [0.478, 1.319, 24.458], [6.775, 10.241, 18.647], [9.102, 6.941, 19.668], [9.316, 3.213, 18.895], [0.248, 3.072, 20.365], [2.958, 10.069, 22.703], [8.207, 10.069, 22.706], [5.726, 8.318, 24.468], [0.548, 4.003, 16.208], [6.862, 4.675, 20.885], [1.081, 6.618, 13.047], [0.452, 5.394, 14.322], [4.295, 3.383, 18.642], [1.828, 4.208, 14.012], [2.063, 8.898, 13.215], [5.452, 3.342, 16.996], [7.251, 8.558, 13.71], [9.135, 0.918, 17.272], [1.706, 4.871, 20.89], [7.414, 7.111, 14.791], [9.965, 4.91, 12.172], [9.0, 4.969, 14.359], [6.466, 8.136, 17.144], [4.325, 8.442, 20.425], [1.82, 3.057, 19.039], [2.809, 1.141, 18.857], [7.238, 6.462, 16.515], [9.263, 9.758, 19.331], [6.805, 3.084, 18.724], [2.66, 10.07, 14.571], [3.994, 9.587, 15.787], [4.246, 10.414, 18.423], [2.953, 4.756, 19.333], [0.031, 5.511, 17.156]]}, "structure_after_r2SCAN": {"cell_angstrom": [10.5, 10.5, 30.0], "elements": "O O O Si O Si Si Si Si O O O Si O O Si O O Si O Si O O Si O Si O Si O Si O O O O O Si O O Si O Si O O O O O O Si O O O O O O O Si O Si Si Si Si O Si O O O O O Si O O O O Hf O Hf Hf O O O O O O O O O Hf Hf O O O Hf O Hf O O O O Hf O Hf O O O Hf O Hf Hf O O O O Hf Hf Hf O Hf Hf O Hf O O O Hf Hf Hf O O O Hf O Hf O O O O O O O O Hf O O O O O O Nb O O O Nb Nb O O O O O O O O Nb Ga O O Nb O O Nb Ga", "tags": "10100111100101111100001100001000111111010101001000010001111010110101010022122122122221112121112222212211211121221221111211112212122111212111122211111111111111111111111111", "positions_angstrom": [[1.836, 4.617, 10.828], [8.64, 5.703, 7.761], [2.277, 9.836, 9.37], [5.654, 4.928, 6.952], [6.681, 10.021, 9.061], [6.032, 0.991, 9.372], [0.428, 3.93, 11.317], [2.204, 7.548, 12.368], [1.234, 4.61, 9.299], [6.353, 4.644, 8.398], [8.553, 8.902, 7.643], [0.531, 2.602, 12.181], [1.719, 0.686, 8.742], [8.328, 1.077, 12.165], [7.901, 6.3, 12.281], [9.306, 10.34, 11.736], [4.807, 0.676, 10.396], [0.4, 0.116, 11.941], [2.967, 1.622, 6.173], [2.766, 3.223, 5.862], [8.082, 9.222, 9.14], [2.188, 3.916, 8.231], [7.842, 7.757, 9.906], [1.366, 1.367, 11.553], [8.873, 7.211, 5.614], [7.969, 4.474, 8.608], [9.904, 9.843, 5.602], [2.728, 4.519, 6.816], [7.667, 3.595, 12.437], [0.227, 0.651, 6.143], [0.451, 7.987, 6.984], [4.494, 1.259, 5.68], [6.579, 4.849, 16.458], [9.099, 9.996, 10.148], [8.08, 5.024, 10.124], [2.799, 8.348, 9.608], [1.284, 1.61, 9.952], [5.81, 6.297, 10.78], [8.563, 2.838, 6.22], [2.918, 1.547, 11.877], [8.208, 5.837, 6.191], [6.996, 2.057, 10.189], [2.876, 1.287, 7.767], [5.693, 1.915, 12.452], [8.455, 3.114, 7.834], [5.592, 3.574, 6.086], [2.83, 1.669, 17.17], [9.53, 8.482, 6.43], [0.432, 0.506, 7.759], [6.58, 5.996, 6.143], [1.726, 0.815, 5.481], [1.841, 7.763, 10.791], [4.114, 5.325, 7.077], [0.811, 6.047, 8.77], [7.326, 1.817, 5.805], [7.424, 6.405, 10.694], [4.27, 10.349, 13.128], [4.434, 0.949, 11.989], [4.932, 7.478, 11.455], [1.43, 6.865, 7.518], [7.168, 2.173, 11.825], [1.761, 5.754, 6.367], [8.532, 4.891, 12.855], [10.371, 3.812, 9.761], [8.563, 4.352, 5.535], [3.724, 6.94, 12.384], [5.712, 1.647, 7.919], [4.302, 8.324, 10.214], [5.797, 2.002, 6.348], [8.866, 9.124, 12.73], [2.737, 7.598, 8.148], [9.898, 2.016, 5.839], [8.436, 3.117, 22.741], [9.91, 10.116, 24.125], [6.086, 1.599, 16.548], [9.911, 3.116, 24.125], [2.072, 8.366, 23.022], [1.411, 8.36, 20.844], [0.705, 4.864, 24.493], [3.185, 6.616, 22.738], [7.067, 8.468, 20.764], [5.906, 6.618, 22.544], [8.764, 1.367, 24.554], [3.513, 4.866, 24.552], [8.434, 6.619, 22.741], [4.026, 6.352, 18.858], [5.781, 3.082, 20.424], [10.513, 9.918, 17.239], [0.705, 8.367, 24.496], [5.974, 8.332, 12.383], [5.905, 10.116, 22.544], [5.633, 10.147, 20.334], [6.91, 6.458, 18.995], [0.578, 6.549, 20.444], [0.659, 3.115, 22.537], [5.953, 1.366, 24.5], [3.187, 3.116, 22.737], [8.765, 8.368, 24.554], [4.659, 3.115, 24.128], [1.289, 9.8, 15.733], [7.322, 1.367, 23.029], [3.512, 1.367, 24.551], [0.733, 6.535, 15.737], [4.479, 1.471, 20.38], [7.324, 4.867, 23.027], [9.851, 1.438, 20.579], [5.493, 6.77, 20.402], [0.554, 10.203, 20.499], [0.656, 10.115, 22.538], [6.847, 9.791, 14.901], [0.657, 6.617, 22.539], [8.766, 4.869, 24.553], [8.041, 8.346, 18.815], [7.32, 8.368, 23.031], [2.074, 4.865, 23.022], [4.138, 3.725, 15.991], [2.352, 2.989, 15.582], [8.431, 4.992, 19.397], [9.325, 8.402, 17.208], [4.656, 10.116, 24.128], [1.884, 1.265, 20.822], [4.501, 4.817, 20.803], [9.908, 4.841, 20.806], [5.86, 10.031, 16.772], [2.073, 1.367, 23.021], [9.91, 6.617, 24.125], [1.326, 5.781, 18.662], [5.954, 4.866, 24.498], [2.371, 1.365, 14.464], [4.657, 6.615, 24.128], [5.908, 3.115, 22.543], [8.487, 1.447, 19.046], [8.909, 5.634, 17.436], [7.061, 1.401, 20.83], [3.512, 8.366, 24.55], [1.527, 10.358, 18.685], [0.704, 1.367, 24.493], [6.979, 10.278, 18.679], [9.332, 6.988, 19.704], [9.563, 3.273, 18.925], [0.483, 3.127, 20.394], [3.184, 10.117, 22.738], [8.433, 10.117, 22.741], [5.952, 8.366, 24.503], [0.75, 3.991, 16.234], [7.091, 4.721, 20.911], [1.121, 6.595, 13.058], [0.551, 5.354, 14.343], [4.57, 3.515, 18.643], [1.942, 4.186, 13.986], [2.147, 8.875, 13.268], [5.677, 3.358, 17.001], [7.327, 8.527, 13.705], [9.331, 0.952, 17.31], [1.94, 4.94, 20.927], [7.571, 7.115, 14.816], [10.012, 4.908, 12.161], [9.094, 4.928, 14.371], [6.663, 8.165, 17.178], [4.555, 8.496, 20.503], [2.097, 3.103, 19.118], [3.014, 1.147, 18.892], [7.442, 6.497, 16.556], [9.469, 9.791, 19.374], [7.039, 3.087, 18.744], [2.82, 10.056, 14.602], [4.174, 9.616, 15.813], [4.436, 10.415, 18.469], [3.194, 4.824, 19.378], [0.235, 5.495, 17.19]]}, "run_times": ["melt and quench of 2 cells with the learned potential PET-MAD, 64 runs (170 atoms): 2,083 to 6,668 s each on 4 vCPUs (AMD EPYC, Intel Xeon).", "r²SCAN relaxation, 128 runs (170 atoms): 102 to 1,479 s each on 16 vCPUs (AMD EPYC, Intel Xeon).", "HSE06 single point, 4 runs (170 atoms): 487 to 857 s each on 16 vCPUs (AMD EPYC, Intel Xeon)."]}